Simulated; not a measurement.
{"material": "Pd(001) on Al₂SiO₅(101) (andalusite structure)", "family": "metal films on oxides and halides", "design": {"metal": "Pd(001)", "substrate": "Al2SiO5(101)"}, "interface": "Pd(001) on Al₂SiO₅(101) (andalusite structure)", "metal_structure": "fcc", "model": "A clean film on a clean face, at 0 K. It is strained to a common cell with at least six of its atoms to a layer, and never to a smaller one or a multiple of that, even where the two lattices match, so it usually meets the face at many different sites. The work of adhesion is the work to part them, or twice the metal's surface energy if that is less. The contact angle follows from it by the Young–Dupré equation.", "method": "r²SCAN+rVV10 with PAW at 450 eV, in the DFT code. The learned potential PET-MAD searched for the face's reconstruction and the film's placing, and DFT relaxed the lowest that it found, with the ceramic's lower half held and the film's outer layers rigid. There is no dipole correction. Each material's crystal and surface energy, and an insulator's band edges, were calculated once beforehand, and aren't among this design's timed runs.", "check_against_measurements": {"summary": "The work of adhesion was compared with published wetting, mostly read at second hand (Harding 1970, Ogino 1973, Li 1992, Gladkikh 2015, and others). Nearly all is of liquid drops, whose works were divided by 0.78, the median ratio of the liquids' measured tensions to the calculated surface energies. On 46 pairs, changes were 0.73 J/m² off, against 0.84 for predicting none, but changes of substrate alone were no better than predicting none, and Fe, Co and Ni on silica came out about 1 J/m² too low. So the least change is supported only for a change of metal. A single contact angle, fitted to all pairs, does better, at 0.60. Pairs that reacted in the laboratory were left out, though some are allowed here, such as Ti on MgO. The angle was not scored, and the height and the barrier are unchecked. Three pairs that were found later, on Y₂O₃ and BaTiO₃, were missed by 0.4 to 0.6 J/m², and leave those figures nearly as they are. Only 16 of the listed crystals were compared, so the rest are unchecked, as are films of Sb, Bi and compounds.", "properties": {"work of adhesion": {"bar": "missed, with an error in a change of 0.73 J/m² where at most 0.45 was allowed, and 73% of signs right where 80% were needed", "least_change_taken_as_resolved": "0.8 J/m²"}}, "failed": {"a work of adhesion's change between two substrates": "an error in a change of 0.68 J/m², against a bar of 0.45 and 0.60 for predicting no change"}}, "warnings": ["To fit the cell, the film is strained by over 7% in one direction, far more than a thick film would hold. The work to part is that strained film's, while the metal's surface energy, which sets the contact angle and caps the work of adhesion, is the unstrained one."], "caution": "Some of these results are doubtful; see the notes after them.", "work_of_adhesion_J_per_m2": 1.02, "work_to_part_J_per_m2": 1.02, "work_to_part_before_sides_relax_J_per_m2": 1.83, "work_to_part_by_PET_MAD_J_per_m2": 0.67, "given_back_as_sides_relax_J_per_m2": {"film": 0.15, "ceramic": 0.65}, "contact_angle_degrees": 121, "metal_surface_energy_J_per_m2": 2.1, "ceramic_surface_energy_mean_of_both_faces_J_per_m2": 1.45, "first_layer_above_highest_ceramic_atom_angstrom": 1.56, "first_layer_to_nearest_ceramic_atom": {"Pd–O": {"least_angstrom": 2.1, "mean_angstrom": 2.69, "film_atoms": 10, "film_atoms_near_the_least": 5, "near_means_within_angstrom": 0.35}, "Pd–Si": {"least_angstrom": 2.96, "mean_angstrom": 3.68, "film_atoms": 10, "film_atoms_near_the_least": 3, "near_means_within_angstrom": 0.35}, "Pd–Al": {"least_angstrom": 2.56, "mean_angstrom": 3.18, "film_atoms": 10, "film_atoms_near_the_least": 2, "near_means_within_angstrom": 0.35}}, "in_the_top_angstrom_of_a_cell_of_the_bare_face": "4 O, 2 Si and 2 Al", "area_angstrom2": 75.2, "film_principal_strains": [0.0972, -0.0946], "angle_as_laid_between_film_shortest_in_plane_bond_and_face_shortest_repeat_degrees": 22.0, "k_mesh": [3, 3, 1], "electron_barrier_with_HSE06_edges_eV": 3.55, "ceramic_HSE06_gap_on_its_mesh_eV": 6.85, "barrier_range_over_the_middle_atoms_eV": 0.6, "barrier_definition": "The bulk's HSE06 conduction edge, lined up on the electrostatic potential at the slab's middle atoms, less the slab's r²SCAN+rVV10 Fermi level. The range is the span of those atoms' line-ups. That span is between single sites of a thin, relaxed slab, and isn't the mean's error. In 173 test designs the innermost atoms alone moved the mean by at most about 0.25 eV.", "bulk_HSE06_and_r2SCAN_edges_seconds_on_16_CPUs": 148, "crystals": ["Al₂SiO₅ is indexed in Pnnm, with a = 7.768 Å, b = 7.879 Å, c = 5.551 Å, as DFT relaxed it. It started from the Crystallography Open Database's entry 2101671, which PET-MAD relaxed first."], "structure_relaxed_by_PET_MAD": {"cell_angstrom": [[0.0, 7.879, 0.0], [-9.548, 0.0, 0.0], [0.0, 0.0, 27.378]], "elements": ["O", "O", "O", "O", "Si", "Si", "Al", "Al", "Al", "Al", "O", "O", "O", "O", "O", "O", "O", "O", "O", "O", "O", "O", "Al", "Al", "Al", "Al", "Si", "Si", "O", "O", "O", "O", "O", "O", "O", "O", "Si", "Si", "Al", "Al", "Al", "Al", "O", "O", "O", "O", "O", "O", "O", "O", "O", "O", "O", "O", "Al", "Al", "Al", "Al", "Si", "Si", "O", "O", "O", "O", "Pd", "Pd", "Pd", "Pd", "Pd", "Pd", "Pd", "Pd", "Pd", "Pd", "Pd", "Pd", "Pd", "Pd", "Pd", "Pd", "Pd", "Pd", "Pd", "Pd", "Pd", "Pd", "Pd", "Pd", "Pd", "Pd", "Pd", "Pd", "Pd", "Pd", "Pd", "Pd", "Pd", "Pd", "Pd", "Pd", "Pd", "Pd", "Pd", "Pd"], "positions_angstrom": [[-2.531, 2.836, 5.5], [-7.305, 1.103, 5.501], [-9.317, 2.972, 5.743], [-4.543, 0.967, 5.743], [-8.151, 2.102, 6.405], [-3.377, 1.837, 6.405], [-6.015, 0.348, 6.413], [-1.241, 3.59, 6.412], [-2.513, 6.768, 7.293], [-7.286, 5.05, 7.292], [-7.08, 3.266, 6.986], [-2.306, 0.673, 6.986], [-6.903, 6.795, 7.153], [-2.129, 5.022, 7.153], [-4.192, 6.745, 7.666], [-8.966, 5.073, 7.666], [-8.707, 1.139, 7.701], [-3.933, 2.8, 7.701], [-6.07, 1.129, 8.038], [-1.296, 2.809, 8.038], [-5.854, 4.717, 8.269], [-1.08, 7.101, 8.269], [-5.653, 2.854, 8.237], [-0.879, 1.085, 8.238], [-7.319, 0.048, 8.715], [-2.545, 3.891, 8.714], [-4.902, 5.906, 8.825], [-0.128, 5.912, 8.825], [-3.765, 5.032, 9.601], [-8.539, 6.787, 9.601], [-5.779, 6.835, 9.797], [-1.005, 4.984, 9.798], [-0.839, 1.059, 10.086], [-5.612, 2.887, 10.096], [-2.856, 2.831, 10.299], [-7.623, 1.112, 10.295], [-1.713, 1.974, 11.112], [-6.489, 1.971, 11.12], [-8.908, 7.888, 11.097], [-4.143, 3.931, 11.11], [-0.986, 5.014, 11.616], [-5.758, 6.808, 11.615], [-0.797, 3.155, 11.742], [-5.566, 0.791, 11.746], [-5.419, 5.037, 11.799], [-0.642, 6.785, 11.774], [-7.518, 6.841, 12.067], [-2.749, 4.969, 12.086], [-2.384, 1.061, 12.314], [-7.155, 2.884, 12.325], [-9.246, 1.086, 12.583], [-4.476, 2.87, 12.623], [-9.085, 4.713, 12.792], [-4.298, 7.105, 12.784], [-8.91, 2.842, 12.866], [-4.135, 1.108, 12.866], [-0.899, 7.778, 13.285], [-5.694, 4.057, 13.314], [-3.355, 5.879, 13.308], [-8.143, 5.95, 13.3], [-6.891, 5.23, 14.035], [-2.084, 6.595, 14.004], [-9.058, 6.917, 14.215], [-4.272, 4.94, 14.27], [-6.205, 10.536, 15.735], [-4.278, 8.751, 15.455], [-4.882, 6.197, 16.081], [-3.655, 11.438, 15.936], [-8.792, 10.304, 15.474], [-8.378, 7.727, 16.037], [-7.646, 4.945, 16.064], [-1.718, 9.554, 15.454], [-11.641, 7.004, 16.092], [-10.514, 12.269, 16.006], [-5.702, 12.298, 17.935], [-4.696, 9.961, 17.941], [-3.764, 7.631, 18.023], [-2.853, 5.234, 17.956], [-8.641, 11.509, 18.01], [-7.466, 9.247, 17.897], [-6.63, 6.84, 17.938], [-11.478, 10.726, 17.958], [-10.305, 8.484, 17.875], [-9.52, 6.049, 17.915], [-6.644, 10.767, 19.932], [-5.689, 8.403, 19.932], [-4.734, 6.04, 19.932], [-3.779, 11.555, 19.932], [-9.508, 9.979, 19.932], [-8.553, 7.616, 19.932], [-7.598, 5.252, 19.932], [-2.824, 9.191, 19.932], [-11.417, 6.828, 19.932], [-10.462, 12.343, 19.932], [-5.689, 12.343, 21.878], [-4.734, 9.979, 21.878], [-3.779, 7.616, 21.878], [-2.824, 5.252, 21.878], [-8.553, 11.555, 21.878], [-7.598, 9.191, 21.878], [-6.644, 6.828, 21.878], [-11.417, 10.767, 21.878], [-10.462, 8.403, 21.878], [-9.508, 6.04, 21.878]]}, "structure_relaxed_by_DFT": {"cell_angstrom": [[0.0, 7.879, 0.0], [-9.548, 0.0, 0.0], [0.0, 0.0, 27.378]], "elements": ["O", "O", "O", "O", "Si", "Si", "Al", "Al", "Al", "Al", "O", "O", "O", "O", "O", "O", "O", "O", "O", "O", "O", "O", "Al", "Al", "Al", "Al", "Si", "Si", "O", "O", "O", "O", "O", "O", "O", "O", "Si", "Si", "Al", "Al", "Al", "Al", "O", "O", "O", "O", "O", "O", "O", "O", "O", "O", "O", "O", "Al", "Al", "Al", "Al", "Si", "Si", "O", "O", "O", "O", "Pd", "Pd", "Pd", "Pd", "Pd", "Pd", "Pd", "Pd", "Pd", "Pd", "Pd", "Pd", "Pd", "Pd", "Pd", "Pd", "Pd", "Pd", "Pd", "Pd", "Pd", "Pd", "Pd", "Pd", "Pd", "Pd", "Pd", "Pd", "Pd", "Pd", "Pd", "Pd", "Pd", "Pd", "Pd", "Pd", "Pd", "Pd", "Pd", "Pd"], "positions_angstrom": [[-2.531, 2.836, 5.5], [-7.305, 1.103, 5.501], [-9.317, 2.972, 5.743], [-4.543, 0.967, 5.743], [-8.151, 2.102, 6.405], [-3.377, 1.837, 6.405], [-6.015, 0.348, 6.413], [-1.241, 3.59, 6.412], [-2.513, 6.768, 7.293], [-7.286, 5.05, 7.292], [-7.08, 3.266, 6.986], [-2.306, 0.673, 6.986], [-6.903, 6.795, 7.153], [-2.129, 5.022, 7.153], [-4.192, 6.745, 7.666], [-8.966, 5.073, 7.666], [-8.707, 1.139, 7.701], [-3.933, 2.8, 7.701], [-6.07, 1.129, 8.038], [-1.296, 2.809, 8.038], [-5.854, 4.717, 8.269], [-1.08, 7.101, 8.269], [-5.653, 2.854, 8.237], [-0.879, 1.085, 8.238], [-7.319, 0.048, 8.715], [-2.545, 3.891, 8.714], [-4.902, 5.906, 8.825], [-0.128, 5.912, 8.825], [-3.765, 5.032, 9.601], [-8.539, 6.787, 9.601], [-5.779, 6.835, 9.797], [-1.005, 4.984, 9.798], [-0.84, 1.058, 10.079], [-5.612, 2.885, 10.089], [-2.859, 2.825, 10.292], [-7.625, 1.116, 10.289], [-1.714, 1.971, 11.109], [-6.487, 1.969, 11.117], [-8.908, 7.888, 11.091], [-4.142, 3.925, 11.105], [-0.982, 5.01, 11.611], [-5.754, 6.806, 11.611], [-0.802, 3.154, 11.742], [-5.568, 0.788, 11.745], [-5.417, 5.036, 11.785], [-0.642, 6.779, 11.756], [-7.515, 6.847, 12.054], [-2.746, 4.954, 12.072], [-2.384, 1.054, 12.308], [-7.153, 2.883, 12.322], [-9.258, 1.083, 12.562], [-4.485, 2.865, 12.606], [-9.072, 4.713, 12.763], [-4.291, 7.095, 12.756], [-8.914, 2.836, 12.863], [-4.137, 1.106, 12.868], [-0.912, 7.766, 13.255], [-5.705, 4.055, 13.29], [-3.359, 5.865, 13.287], [-8.141, 5.954, 13.28], [-6.884, 5.237, 14.014], [-2.088, 6.58, 13.98], [-9.067, 6.914, 14.187], [-4.279, 4.928, 14.248], [-6.215, 10.505, 15.797], [-4.252, 8.771, 15.415], [-4.885, 6.217, 16.032], [-3.675, 11.432, 15.906], [-8.781, 10.366, 15.424], [-8.519, 7.776, 16.022], [-7.651, 4.943, 16.022], [-1.693, 9.58, 15.448], [-11.64, 7.041, 16.047], [-10.531, 12.289, 15.966], [-5.678, 12.314, 17.885], [-4.676, 9.967, 17.924], [-3.798, 7.62, 17.973], [-2.853, 5.243, 17.894], [-8.608, 11.526, 17.974], [-7.543, 9.22, 17.89], [-6.662, 6.834, 17.865], [-11.441, 10.753, 17.926], [-10.424, 8.431, 17.906], [-9.529, 6.036, 17.863], [-6.642, 10.763, 19.859], [-5.687, 8.399, 19.859], [-4.732, 6.036, 19.859], [-3.777, 11.551, 19.859], [-9.506, 9.975, 19.859], [-8.551, 7.612, 19.859], [-7.596, 5.248, 19.859], [-2.822, 9.187, 19.859], [-11.415, 6.824, 19.859], [-10.461, 12.339, 19.859], [-5.687, 12.339, 21.805], [-4.732, 9.975, 21.805], [-3.777, 7.612, 21.805], [-2.822, 5.248, 21.805], [-8.551, 11.551, 21.805], [-7.596, 9.187, 21.805], [-6.642, 6.824, 21.805], [-11.415, 10.763, 21.805], [-10.461, 8.399, 21.805], [-9.506, 6.036, 21.805]]}, "notes_on_the_results": {"warnings": ["The first layer's atoms have moved sideways against one another by 0.6 Å in rms, so that layer has turned or rearranged under the rest of the film, and the results are for that structure. In PET-MAD this placing takes 0.67 J/m² to part, against a median of 0.67 for all 16."]}, "run_times": ["search of a film's placings with PET-MAD (104 atoms): 79 s on 16 vCPUs (Intel Xeon).", "r²SCAN+rVV10 relaxation of a slab, 5 runs (40 to 104 atoms): 37 to 511 s each on 16 vCPUs (AMD EPYC, Intel Xeon).", "r²SCAN+rVV10 levels of a slab (104 atoms): 85 s on 16 vCPUs (Intel Xeon)."]}